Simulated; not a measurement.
{"formula": "BaCaSn", "space_group": "Pnma", "property": "core-level shift in X-ray photoemission", "of": {"line": "Ca 2p", "reference": "calcium, in space group 225"}, "method": {"name": "r²SCAN without spin–orbit coupling, with a core electron taken out of one atom in a supercell of 48 atoms, and the valence electrons relaxed (ΔSCF). Our own script subtracts the reference crystal's result", "program": "VASP 6.6.1, with our DFT code and pydefect 0.10.1 for a charged supercell's images", "known_error": "In our tests on 31 lines of mostly covalent crystals with a gap and no oxygen or halogen, it missed the measured shifts by 0.3 eV on average, usually too high, and by about 0.9 in diamond, AlN and ZnS, while in ionic oxides most shifts were about 1 eV too high."}, "notes": ["The hole leaves the supercell charged. The screening part includes a correction of +0.12 eV for its periodic images, with the electrons' permittivity of 13.7 to 15.0 that our DFT code gives in r²SCAN.", "Counted from the valence band's top, as the known error's measurements of such crystals are too, a shift tells as much of that top as of the atom's charge. Counted from the Fermi level, as most spectra are, the line would lie higher by up to that top's real distance from the conduction band. The top is r²SCAN's, whose error differs between kinds of state, so a small shift between two crystals with unlike tops may be the functional's.", "A positive shift is a higher binding energy than the reference's. The initial-state part is from the level's depth in the ground state, and the screening part is positive where the hole is screened less well than in the reference. Satellites, vibrations and surfaces are left out.", "The level's depth is from the crystal's own cell, and the screening part from two runs of the supercell with the same settings, with the hole and without. There the hole's atom is a species of its own, and the others may have softer PAW files.", "The reference was calculated at its measured structure."], "structure": {"cell": {"a": 8.898, "b": 5.318, "c": 9.674}, "sites": [["Ba", "4c", 0.0207, 0.25, 0.1818], ["Ca", "4c", 0.1441, 0.25, 0.5728], ["Sn", "4c", 0.2768, 0.25, 0.8929]], "relaxed_in": "r²SCAN", "starting_structure": "a calculated one from the Materials Project"}, "values": {"binding_energy_from_the_valence_band_top_eV": 345.72, "binding_energy_shift_eV": -0.48, "initial_state_part_eV": -0.91, "screening_part_eV": 0.43, "counted_from": "the valence band's top", "reference_counted_from": "the Fermi level"}, "ground_state": {"method": "r²SCAN", "program": "our DFT code", "energy_above_hull_meV_per_atom": 0, "magnetic_order": "none"}, "notes_on_the_results": {"notes": ["The remaining notes are on the crystal's structure and ground state.", "At its size, the gap in r²SCAN is typically 20 to 40% too narrow, by our tests, and can be under half the real one."]}, "run_times": {"this_property": ["Our DFT code, r²SCAN DFPT permittivity and Born charges with their ground state (12 atoms, 72 k-points, 360-point k-mesh for the density and further k-points of its own for the field's response): 6.5 min on 16 vCPUs (AMD EPYC).", "pydefect, image-charge correction: 1 s on 4 vCPUs (AMD EPYC).", "Its runs, timed or not, include those on its reference."]}}